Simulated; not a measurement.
{"formula": "SrTiRuO6", "space_group": "P2", "property": "dielectric response", "method": {"name": "PBEsol+U (U = 3.5 eV on Ru) perturbation theory, at 0 K", "program": "dft", "known_error": "In our tests of PBEsol on magnetic insulators, nearly all with a U, the electronic permittivity was typically 17% above the measured one (17 crystals, whose mean errors ran from 5 to 40%), and the static one typically 15% off, mostly too high, and at worst by about 43% (19, many measured at room temperature), but no tested crystal had a moment on a 4d or 5d metal."}, "notes": ["HSE06, or a U, can also open a gap in a crystal that is really a metal, and an insulator's response then doesn't apply to it.", "The remaining notes are on the crystal's structure and ground state.", "Without a U, r²SCAN can turn an insulating oxide or halide with moments into a metal.", "r²SCAN can give a metal moments that are too large, or that the real one lacks, and can choose the wrong order."], "caution": "Some of these results are doubtful; see the notes after them.", "structure": {"cell": {"a": 5.117, "b": 8.967, "c": 5.34, "beta": 90.66}, "sites": [["Sr", "1a", 0, 0, 0], ["Sr", "1c", 0.5, 0.4799, 0], ["Ti", "1b", 0, 0.3413, 0.5], ["Ti", "1d", 0.5, 0.8119, 0.5], ["Ru", "1b", 0, 0.6648, 0.5], ["Ru", "1d", 0.5, 0.1499, 0.5], ["O", "2e", 0.1265, 0.4976, 0.3009], ["O", "2e", 0.1769, 0.8094, 0.3031], ["O", "2e", 0.2158, 0.1872, 0.2936], ["O", "2e", 0.2998, 0.2917, 0.704], ["O", "2e", 0.3159, 0.6785, 0.7043], ["O", "2e", 0.3799, 0.994, 0.6981]], "relaxed_in": "r²SCAN", "starting_structure": "a calculated one from the Alexandria database"}, "values": {"static_permittivity": null, "electronic_permittivity": null, "ionic_permittivity": null, "refractive_index": null, "principal_refractive_indices": null, "birefringence": null, "reflectance_below_the_gap": null, "electronic_polarisability_Å3_per_formula_unit": null, "static_permittivity_tensor": null, "electronic_permittivity_tensor": null, "born_charges_e": null, "infrared_active_frequencies_cm-1": null, "permittivity_that_each_adds": null, "other_optical_frequencies_cm-1": null, "highest_polar_longitudinal_frequency_cm-1": null}, "ground_state": {"method": "r²SCAN", "program": "dft", "energy_above_hull_meV_per_atom": 72, "magnetic_order": "ferromagnetic", "kind_of_order_is_decided_in_this_method": false}, "notes_on_the_results": {"notes": ["No permittivity is given. In r²SCAN the gap is under 0.3 eV, so the crystal was relaxed again in PBEsol+U, with a U of 3.5 eV on Ru. These results are for that crystal, and the structure that is given is the one from which it began. The new cell is 1.2% smaller. In PBEsol+U the crystal has no gap, so it screens a steady field completely.", "The crystal has no gap in r²SCAN, and a separate run found one of 0.43 eV in HSE06.", "The remaining notes are on the crystal's structure and ground state.", "The crystal's relaxation began in space group P312 with 9 atoms in the primitive cell, and didn't keep that symmetry.", "The magnetic order is undecided, since the lowest states are too close to rank with confidence.", "The ground state leaves out spin–orbit coupling, which is strong on Ru, and can change or remove the moments, and with them the order and any gap."]}, "run_times": {"this_property": ["r²SCAN+U single point, 2 runs (36 atoms, spin-polarised): 26 s (18 k-points) and 2.7 min (180 k-points) on 16 vCPUs (Intel Xeon).", "r²SCAN+U relaxation (36 atoms, 100 k-points, spin-polarised, 9 steps): 4.1 min on 16 vCPUs (Intel Xeon).", "PBEsol+U single point, 6 runs (36 atoms, 18 k-points, spin-polarised): 46 to 86 s each on 4 vCPUs (Intel Xeon), summing to 7.7 min.", "PBEsol+U single point, 2 runs (spin-polarised): 66 s (18 atoms, 400 k-points) and 3.4 min (36 atoms, 196 k-points) on 16 vCPUs (Intel Xeon).", "PBEsol+U search for the lowest filling of the orbitals (36 atoms, 9 k-points, spin-polarised, light settings): 4.8 min on 4 vCPUs (Intel Xeon).", "PBEsol+U relaxation (36 atoms, 100 k-points, spin-polarised, 8 steps): 5.8 min on 16 vCPUs (Intel Xeon).", "PBEsol+U single point with band energies, 4 runs (18 atoms, 400 k-points, spin-polarised): from 48 s (bands at 20 k-points) to 1.9 min (bands at 282 k-points) on 16 vCPUs (Intel Xeon), summing to 5.1 min.", "Together these used 6.9 vCPU-hours."]}}